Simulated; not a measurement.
{"film": "amorphous In–Zn oxide (In:Zn = 1:2)", "defect": "one added H", "method": "Plane-wave PAW DFT in VASP 6.6.1, with the potentials In_d, Ga_d_GW, Zn, O and H, at 450 eV, in a periodic amorphous cell of about 72 metal atoms, made self-consistent at the one k-point (¼, ¼, ¼). Each run begins with a rough one in PBEsol, which in a charged cell gives a BRMIX warning, as it starts from neutral atoms. Every run is a single point at a structure that r²SCAN relaxed in our DFT code, in a cell that a learned potential had quenched. A defect's structure is a minimum from a search about one site. It needn't be the lowest there, nor its charge the stable one. The cell has one defect for about 100 O, and a uniform background cancels any charge. Its O are matched to the perfect film's by the least movement, which also names any vacant site, and a distance from the defect is from the nearest of that site and its H. r²SCAN and LAK are meta-GGAs, and HSE06 is a screened hybrid. A quadrupole coupling, as NMR sees it, is C_Q = eQV_zz/h, where V_zz is the largest principal value in size of the electric field gradient at the nucleus, with the atoms at rest and no spin. η is that tensor's asymmetry, from 0 to 1, and near 1 the sign of C_Q means little. Q is 2.85783 for ²H, −25.58 for ¹⁷O, 772 for ¹¹⁵In, 107 for ⁷¹Ga and 122 for ⁶⁷Zn, in mb (Pyykkö, Mol. Phys. 116, 1328, 2018), the last good to 8%. The cores are frozen, so their polarisation is left out. The atoms described are any H, any hydroxyl's O, the nearest metal to any H on metal and, where electrons are trapped, the nearby metal or pair of metals whose spheres gain most s electrons in r²SCAN. Beside an H, those must also match the metals that hold the electrons in our DFT code. If that leaves no O or no metal, the most changed one is added, which is that within 4 Å whose 1s level the defect moves most, up or down. In, Ga and Zn count as bonded to O within 2.65, 2.35 and 2.5 Å, and to H within 2.45, 2.2 and 2.25, and H to O within 1.3.", "film's_making": "The film is modelled by 7 cubic, periodic and stoichiometric cells of 156 atoms, with no surface and no hydrogen of their own. A learned potential cooled each from a melt, at 10 K/ps from 1,900 to 700 K, at no pressure. 1 more of this film's cells was dropped for beginning to crystallise. r²SCAN relaxed the cells to zero pressure, though a cube keeps a shear stress of about 1 GPa, and aged them: it put a vacancy (neutral, and +2) or a proton at each O, or a hydride beside each metal atom, relaxed, undid that and relaxed again, and kept any form that was over 0.04 eV lower with no O–O or metal–metal bond. A wider search can still find lower ones. A sputtered or ALD film isn't made so, and its structure may differ.", "known_errors": "Against PySCF's r²SCAN with all electrons in 11 small molecules, the gradients at In, Ga and Zn were on average 10 to 12% too small with the usual potentials, and 2 to 4% with semicore ones, which free the next s and p shells. With either they were about 4% too small at O, and 3% too large at H. In four cells of amorphous InGaZnO₄, semicore potentials raised In's by 10%, Ga's by 9% and Zn's by 4%. No value here is corrected for that. In five defects' cells with the usual potentials, a cutoff of 600 eV or four k-points moved an element's in r²SCAN by under 1% on average. No larger cell was tried, and no second code has repeated a film.", "lab_check": "Against seven measured couplings of Zn, Ga and O in crystalline oxides and hydroxides, r²SCAN's median miss was 20%, which misses our bar of 15%, LAK's 20% and HSE06's 18%. r²SCAN's were 20 to 26% too small at three Ga, 43% at the one Zn, and up to 17% too large at three O. With semicore potentials, which we tried afterwards, its median miss was 18%. We found none at In or H, or in a film.", "series": "Quadrupole couplings: added H atoms in amorphous In–Zn oxide (In:Zn = 1:2)", "cell": {"name": "cell 4, site 146", "atoms_with_no_defect": "In24 Zn48 O84", "side_Å": 12.48, "film's_density_g/cm³": 6.17}, "charge": "+1", "hydrogen_is": "a hydroxyl", "atoms_within_4_Å_of_the_defect_or_described_below,_by_their_numbers_in_this_cell,_xyz_in_Å": "H 156: 0.00 0.00 0.00; O 154: -0.87 0.46 0.03; O 142: 1.66 -0.80 -0.42; Zn 41: -1.85 -0.69 -1.44; Zn 27: 2.23 1.03 0.00; Zn 60: -0.52 2.53 0.36; In 13: -2.13 -0.72 1.58; O 146: -0.39 -1.38 2.37; O 127: 1.96 0.54 1.93; Zn 51: 1.20 -2.58 -0.97; O 77: -0.73 -2.57 -1.44; O 126: 1.37 2.71 -0.25; In 17: 2.60 -1.44 1.40; Zn 66: 0.62 -0.06 3.24; O 116: -2.93 -1.68 -0.08; O 72: -0.46 2.04 -2.83; O 75: -1.37 -0.89 -3.40; O 82: -2.91 1.15 2.16; Zn 52: -2.34 2.31 -2.09; Zn 35: -0.02 0.35 -3.90; Zn 24: 0.95 3.18 -2.11; O 98: -3.35 0.63 -2.01; O 130: -2.19 3.30 -0.30", "nuclei": [{"nucleus": "²H of atom 156", "is": "a hydroxyl's H", "neighbours_(and_how_many_O_each_metal_has)": "nearest O at 0.989 and 1.89 Å; its O has Zn at 2.11 Å (5 O), Zn at 2.13 Å (4 O), In at 2.32 Å (5 O)", "C_Q_MHz": {"r²SCAN": 0.227, "LAK": 0.226, "HSE06": 0.228}, "η": {"r²SCAN": 0.07, "LAK": 0.07, "HSE06": 0.07}}, {"nucleus": "¹⁷O of atom 154", "is": "a hydroxyl's O", "neighbours_(and_how_many_O_each_metal_has)": "Zn at 2.11 Å (5 O), Zn at 2.13 Å (4 O), In at 2.32 Å (5 O); H at 0.989 Å", "from_the_defect_Å": 0.99, "in_the_perfect_film": "Zn at 2.01 Å (4 O), Zn at 2.04 Å (5 O), Zn at 2.09 Å (4 O), In at 2.21 Å (5 O)", "moved_from_there_Å": 0.13, "in_the_perfect_film_in_r²SCAN": {"C_Q_MHz": -2.8, "η": 0.99}, "C_Q_MHz": {"r²SCAN": -4.5, "LAK": -4.79, "HSE06": -4.56}, "η": {"r²SCAN": 0.77, "LAK": 0.68, "HSE06": 0.77}}, {"nucleus": "⁶⁷Zn of atom 27", "is": "the most changed metal within 4 Å", "neighbours": "O at 1.91, 1.96, 2.01 and 2.01 Å; nearest metal In at 2.86 Å", "from_the_defect_Å": 2.46, "in_the_perfect_film": "O at 1.93, 1.97, 2.01 and 2.01 Å; nearest metal Zn at 2.67 Å", "moved_from_there_Å": 1.14, "in_the_perfect_film_in_r²SCAN": {"C_Q_MHz": -18.0, "η": 0.72}, "C_Q_MHz": {"r²SCAN": -17.2, "LAK": -17.4, "HSE06": -17.8}, "η": {"r²SCAN": 0.83, "LAK": 0.85, "HSE06": 0.8}}], "other_atoms_within_4_Å": {"columns": "the atom (and its neighbours), its distance from the defect in Å, C_Q in MHz in the perfect film in r²SCAN, the same here in r²SCAN, LAK and HSE06, and η here in r²SCAN", "rows": ["O 142 (InZn2, was In2Zn2) 1.89 3.14 4.65 4.42 4.80 0.67", "Zn 41 (5 O) 2.45 -12.7 16.8 17.3 16.8 0.79", "Zn 60 (4 O) 2.61 24.5 23.3 23.8 23.6 0.47", "In 13 (5 O) 2.75 124 178 178 188 0.66", "O 146 (In2Zn) 2.76 4.35 4.36 3.90 4.66 0.45", "O 127 (InZn3) 2.81 -1.40 2.09 1.94 2.16 0.67", "Zn 51 (4 O) 3.00 30.5 24.6 25.0 24.8 0.84", "O 77 (In2Zn2) 3.04 -3.17 -3.24 -3.08 -3.43 0.55", "O 126 (InZn3) 3.04 -2.33 -1.87 -1.80 -1.95 0.83", "In 17 (5 O) 3.28 100 -164 -162 -177 0.91", "Zn 66 (4 O) 3.30 18.9 -17.3 -17.4 -17.9 0.96", "O 116 (In2Zn2) 3.38 1.94 1.94 1.88 2.00 0.55", "O 72 (Zn4) 3.52 2.09 2.19 2.05 2.25 0.38", "O 75 (In2Zn2) 3.77 -2.06 -2.30 -2.20 -2.42 0.58", "O 82 (InZn3) 3.80 2.11 2.35 2.16 2.48 0.59", "Zn 52 (4 O) 3.90 17.0 16.2 16.6 16.5 0.37", "Zn 35 (4 O) 3.92 -18.3 -17.7 -17.9 -18.4 0.27", "Zn 24 (4 O) 3.93 23.6 24.1 24.6 24.5 0.22", "O 98 (InZn3) 3.96 2.74 2.63 2.51 2.67 0.79", "O 130 (InZn3) 3.97 2.60 2.67 2.63 2.77 0.34"]}, "run_times": ["r²SCAN ground state, with core levels and field gradients, in VASP, 2 runs (156 to 157 atoms): 591 to 675 s each on 16 vCPUs (AMD EPYC).", "LAK ground state, with core levels and field gradients, in VASP (157 atoms): 738 s on 16 vCPUs (AMD EPYC).", "HSE06 ground state, with core levels and field gradients, in VASP (157 atoms): 2,534 s on 16 vCPUs (Intel Xeon)."]}